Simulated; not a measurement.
{"formula": "TaIrB3", "space_group": "Cmcm", "property": "orbital make-up of the electronic states", "method": {"name": "r²SCAN, with Löwdin's projections of the states", "program": "our DFT code", "known_error": "In our tests on 61 crystals, our DFT code and VASP agreed within 0.05 eV on a centre and 1 point on a share nine times in ten, but another choice of orbitals often changes a share by 10 to 60% of itself, and typically moves a centre by 0.1 eV, or by 0.3 for an early metal's d and 0.7 for a metal's p."}, "notes": ["Our DFT code projects the states on free atoms' orbitals, made orthogonal by Löwdin's method, and our own script averages over energy, so counts and shares are approximate.", "A shell's centre is the mean energy of the middle 80% of its filled states, over all its element's atoms, and its marks are the means around their 10% and 90% points. Its count includes its share of the bonds, so a formally empty shell has one too.", "Energies are from the Fermi level, and states are counted down to −12 eV, or −17 for Ta 5d and B 2p. A shell may have gaps between its marks, so its centre is a mean and needn't be a level. Weight in a distant band can pull a mark far out, and the centre too.", "Densities of states are of both spins, and are converged to about 5%, except beside narrow peaks and in dips. Those at the Fermi level are averaged over about 0.1 eV, so beside a steep edge they take in its tail.", "The rest of the states lies in shells that aren't named, such as most elements' outer s, or in no orbital, as between the atoms. Most metals' empty p shells aren't projected on, so their neighbours' counts and shares take in part of that weight.", "These states are calculated without spin–orbit coupling, which would split Ir 5d and Ta 5d."], "structure": {"cell": {"a": 3.303, "b": 18.235, "c": 3.165}, "sites": [["Ta", "4c", 0, 0.0731, 0.25], ["Ir", "4c", 0, 0.7971, 0.25], ["B", "4c", 0, 0.3765, 0.25], ["B", "4c", 0, 0.4752, 0.25], ["B", "4c", 0, 0.6774, 0.25]], "relaxed_in": "r²SCAN", "starting_structure": "a calculated one from the Alexandria database"}, "values": {"filled_shells": {"Ta 5d": {"electrons_per_atom": 3.9, "centre_eV": -4.97, "lower_mark_eV": -10.6, "upper_mark_eV": -1.0}, "Ir 5d": {"electrons_per_atom": 7.7, "centre_eV": -4.43, "lower_mark_eV": -8.0, "upper_mark_eV": -1.3}, "B 2p": {"electrons_per_atom": 2.5, "centre_eV": -6.76, "lower_mark_eV": -11.3, "upper_mark_eV": -3.0}}, "states_at_the_fermi_level_per_eV_per_atom": 0.24, "mean_states_per_eV_per_atom_in_ranges_from_the_fermi_level": {"−1.5 to 0 eV": 0.26, "−0.3 to 0 eV": 0.21, "0 to 0.3 eV": 0.26, "0 to 1.5 eV": 0.29}, "shares_at_the_fermi_level_percent": {"Ta 5d": 42, "Ir 5d": 30, "B 2p": 22, "the rest": 5}, "states_at_the_fermi_level_per_eV_per_atom_of_its_element": {"Ta 5d": 0.5, "Ir 5d": 0.36, "B 2p": 0.088}}, "ground_state": {"method": "r²SCAN", "program": "our DFT code", "energy_above_hull_meV_per_atom": 91, "magnetic_order": "none"}, "notes_on_the_results": {"notes": ["Within 1.5 eV of the Fermi level the density of states, per eV and atom and averaged over about 0.1 eV, is highest (0.53) at −1.15 eV. It stays above half of that from −1.68 to −1.02 eV, which reaches beyond those 1.5 eV. Within 1.5 eV of the Fermi level it is lowest (0.12) at −0.90 eV."]}, "run_times": {"this_property": ["Our DFT code, r²SCAN single point with density of states (10 atoms, 11×11×11 k-mesh, 8,400-point k-mesh for the density of states): 30 s on 16 vCPUs (AMD EPYC)."]}}